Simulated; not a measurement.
{"formula": "TmFe2Si2", "space_group": "I4/mmm", "property": "magnetic moments under pressure", "method": {"name": "r²SCAN, from cells of slightly less and more volume with the shape and atoms relaxed, at 0 K", "program": "our DFT code", "known_error": "In our tests of r²SCAN on three strongly magnetic metals, the net moment's fall with pressure was within 12% of the measured one in two of them, but three times too small in YFe₂, and in 29 crystals whose d ln m/d ln V was 1 or more, another meta-GGA found no magnetic order in half, and typically differed by a factor of two in the rest; none of those tests used our PAW files with 4f in the core."}, "notes": ["The remaining notes are on the crystal's structure and ground state.", "Tm is calculated as trivalent, with its 4f electrons held in the core, so their moment and levels are left out. Its PAW file is pslibrary's, regenerated with an added f projector that was set by agreement with VASP.", "r²SCAN can give a metal moments that are too large, or that the real one lacks, and can choose the wrong order."], "values": {"log_moment_slope_with_log_volume": 0.76, "hydrostatic_bulk_modulus_GPa": 131}, "structure": {"cell": {"a": 3.817, "c": 10.414}, "sites": [["Tm", "2a", 0, 0, 0], ["Fe", "4d", 0, 0.5, 0.25], ["Si", "4e", 0, 0, 0.3871]], "relaxed_in": "r²SCAN", "starting_structure": "a calculated one from the Materials Project"}, "ground_state": {"method": "r²SCAN", "program": "our DFT code", "energy_above_hull_meV_per_atom": 0, "magnetic_order_without_4f_moments": "ferromagnetic"}, "notes_on_the_results": {"notes": ["With 2% less and more volume (steps of 0.02 in ln V), and the shape and atoms relaxed, in the same magnetic order, the pressure changes by +2.72 and −2.52 GPa, which is a bulk modulus of 131 GPa. Each 1% of volume changes a by 0.36% and c by 0.29%.", "The integral of the spin density's size, which is 1.17 μB per atom, changes by −1.58% when squeezed and by +1.46% when stretched, so d ln m/d ln V is 0.76. The net moment changes by −0.063 and +0.053 μB per formula unit."]}, "run_times": {"this_property": ["Our DFT code, r²SCAN relaxation in a fixed cell, 5 runs (5 atoms, 1,125 k-points, spin-polarised): from 7 s (1 step) to 14 s (3 steps) on 16 vCPUs (AMD EPYC), summing to 57 s."]}}